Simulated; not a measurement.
{"formula": "Rb3Cd2Br3Cl4", "space_group": "Immm", "property": "orbital make-up of the electronic states", "method": {"name": "r²SCAN+rVV10, with Löwdin's projections of the states", "program": "our DFT code", "known_error": "In our tests on 61 crystals, our DFT code and VASP agreed within 0.05 eV on a centre and 1 point on a share nine times in ten, but another choice of orbitals often changes a share by 10 to 60% of itself, and typically moves a centre by 0.1 eV, or by 0.3 for an early metal's d and 0.7 for a metal's p."}, "notes": ["Our DFT code projects the states on free atoms' orbitals, made orthogonal by Löwdin's method, and our own script averages over energy, so counts and shares are approximate.", "A shell's centre is the mean energy of the middle 80% of its filled states, over all its element's atoms, and its marks are the means around their 10% and 90% points. Its count includes its share of the bonds, so a formally empty shell has one too.", "In our tests against measurement (in arXiv:1505.05245 and arXiv:2007.11150), r²SCAN put the d states of Zn and Cd 1.6 to 3.2 eV too high.", "Energies are from the valence-band top, and states are counted down to −17 eV. A shell may have gaps between its marks, so its centre is a mean and needn't be a level. Weight in a distant band can pull a mark far out, and the centre too.", "The shares of the highest filled and the lowest empty state are means over any states that are degenerate with them. Those within 0.3 eV can differ, since a flatter band nearby can outweigh that state.", "These states are calculated without spin–orbit coupling, which would split Br 4p and Rb 4p.", "The remaining notes are on the crystal's structure and ground state.", "The gap of a halide in r²SCAN+rVV10 is typically 25 to 35% too narrow, by our tests."], "caution": "Some of these results are doubtful; see the notes after them.", "values": {"filled_shells": {"Rb 4p": {"electrons_per_atom": 6.0, "centre_eV": -9.17, "lower_mark_eV": -9.2, "upper_mark_eV": -9.1}, "Cd 4d": {"electrons_per_atom": 10.0, "centre_eV": -7.02, "lower_mark_eV": -7.3, "upper_mark_eV": -6.6}, "Br 4p": {"electrons_per_atom": 5.7, "centre_eV": -1.17, "lower_mark_eV": -3.1, "upper_mark_eV": -0.2}, "Cl 3p": {"electrons_per_atom": 5.7, "centre_eV": -1.43, "lower_mark_eV": -3.1, "upper_mark_eV": -0.7}}, "shares_within_0.3_eV_of_the_valence_band_top_percent": {"Br 4p": 76, "Cl 3p": 20, "Cd 4d": 3, "the rest": 1}, "shares_within_0.3_eV_of_the_conduction_band_bottom_percent": {"Cl 3p": 11, "Br 4p": 1, "the rest": 87}, "shares_of_the_highest_filled_state_percent": {"Br 4p": 77, "Cl 3p": 15, "Cd 4d": 7, "the rest": 1}, "shares_of_the_lowest_empty_state_percent": {"Cl 3p": 10, "the rest": 89}}, "structure": {"cell": {"a": 5.195, "b": 5.431, "c": 26.926}, "sites": [["Rb", "2a", 0, 0, 0], ["Rb", "4i", 0, 0, 0.1821], ["Cd", "4i", 0, 0, 0.396], ["Br", "2c", 0.5, 0.5, 0], ["Br", "4j", 0.5, 0, 0.0958], ["Cl", "4i", 0, 0, 0.3011], ["Cl", "4j", 0.5, 0, 0.3998]], "relaxed_in": "r²SCAN+rVV10", "starting_structure": "a calculated one from the Alexandria database"}, "ground_state": {"method": "r²SCAN+rVV10", "program": "our DFT code", "energy_above_hull_meV_per_atom": 35, "magnetic_order": "none"}, "notes_on_the_results": {"notes": ["The highest energy at which Rb 4p holds most of the states is −9.10 eV, and the next band begins 1.55 eV above that.", "The rest of the states lies in shells that aren't named, such as most elements' outer s, or in no orbital, as between the atoms. At the conduction-band bottom it is so large that the named shells are a poor description. Most metals' empty p shells aren't projected on, so their neighbours' counts and shares take in part of that weight."]}, "run_times": {"this_property": ["Our DFT code, r²SCAN+rVV10 single point with density of states (12 atoms, 5×5×5 k-mesh, 11×11×11 k-mesh for the density of states): 64 s on 16 vCPUs (Intel Xeon)."]}}